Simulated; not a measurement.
{"formula": "TaNbMn2", "space_group": "P4/mmm", "property": "plasma frequency and Fermi velocity", "method": {"name": "r²SCAN", "program": "The DFT code and BoltzTraP2 26.3.1", "known_error": "In our tests on 28 metals, its plasma frequencies missed the measured ones by 13% in the median and were mostly too high, most of all in the magnets Fe and FeSn, at 1.7 and 2.6 times the measured."}, "notes": ["BoltzTraP2 interpolated the bands from 330 irreducible k-points. The sums over the Fermi surface are at 300 K, without spin–orbit coupling. The plasma frequency is Drude's, unscreened. All electrons are taken to have one mean free path λ, which isn't calculated. Correlations that make electrons heavier are left out."], "values": {"plasma_frequency_eV": 4.93, "rms_fermi_velocity_1e5_m_per_s": 7.24, "resistivity_times_mean_free_path_1e-16_ohm_m2": 14.8, "lowest_plasma_frequency_eV": 4.92, "highest_plasma_frequency_eV": 4.94, "resistivity_times_mean_free_path_along_best_axis_1e-16_ohm_m2": 14.7, "resistivity_times_mean_free_path_along_worst_axis_1e-16_ohm_m2": 14.8}, "structure": {"cell": {"a": 4.311, "c": 3.047}, "sites": [["Ta", "1a", 0, 0, 0], ["Nb", "1c", 0.5, 0.5, 0], ["Mn", "2e", 0, 0.5, 0.5]], "relaxed_in": "r²SCAN", "starting_structure": "a calculated one from the Alexandria database"}, "ground_state": {"method": "r²SCAN", "program": "dft", "energy_above_hull_meV_per_atom": 33, "magnetic_order": "none"}, "notes_on_the_results": {"notes": ["The plasma frequency is 4.92 eV in the ab plane and 4.94 along c, with a root mean square of 4.93. On their own k-mesh, these sums have 0.25 states per eV and atom at the Fermi level.", "The resistivity times λ is 14.8 × 10⁻¹⁶ Ω m² in the ab plane and 14.7 along c, with a harmonic mean of 14.8."]}, "run_times": {"this_property": ["r²SCAN single point with band energies, 3 runs (4 atoms, 784 k-points): from 10 s (bands at 135 k-points) to 19 s (bands at 320 k-points) on 4 vCPUs (Intel Xeon), summing to 40 s.", "BoltzTraP2, band interpolation and Boltzmann transport, 2 runs (4 atoms): 11 s (6 bands, 135 irreducible k-points) and 16 s (7 bands, 330 irreducible k-points) on 4 vCPUs (AMD EPYC).", "Together these used 4.5 vCPU-minutes."]}}